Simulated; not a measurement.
{"formula": "LaS2", "space_group": "Pnma", "property": "refractive index and optical absorption", "method": {"name": "r²SCAN by independent particles, moved to HSE06's gap, without excitons, local fields, phonons or spin–orbit coupling", "program": "dft", "known_error": "In our tests on 54 crystals with direct gaps over 1.2 eV, it missed the refractive index measured below the gap by 3% on average, while Abbe numbers were about a quarter too high, and absorption near the edge was often only half the measured."}, "notes": ["Local fields, which are strong in a molecule or a molecular ion, would lower the index most along its bonds, and can halve the birefringence. r²SCAN misplaces the f levels of La, so the transitions from or to them are unreliable.", "The onsets share the error of HSE06's gap. In our tests on 150 semiconductors to which it gave 1 to 4 eV, HSE06 missed the measured gap by 0.3 eV on average, and was up to about 1 eV too narrow in ionic ones."], "caution": "Some of these results are doubtful; see the notes after them.", "values": {"refractive_index_at_long_wavelengths": 2.7, "electronic_permittivity": 7.27, "refractive_index_at_589_nm": 2.93, "refractive_index_at_589_nm_by_polarisation": {"along a": 3.13, "along b": 2.75, "along c": 2.91}, "birefringence_at_long_wavelengths": 0.239, "birefringence_at_589_nm": 0.372, "abbe_number": null, "onset_of_direct_absorption_at_1_per_μm_eV": 2.81, "onset_above_band_gap_eV": 1.51, "onset_of_direct_absorption_at_10_per_μm_eV": 2.88, "direct_absorption_at_589_nm_per_μm": 0.0061, "efficiency_of_an_ideal_solar_cell_0.5_μm_thick_by_direct_absorption_percent": 3.5}, "structure": {"cell": {"a": 8.185, "b": 16.42, "c": 4.165}, "sites": [["La", "8d", 0.1301, 0.1116, 0.2161], ["S", "4c", 0.0995, 0.25, 0.6591], ["S", "4c", 0.3939, 0.25, 0.1432], ["S", "8d", 0.1255, 0.5672, 0.2378]], "relaxed_in": "r²SCAN", "starting_structure": "a calculated one from the Materials Project"}, "ground_state": {"method": "r²SCAN", "program": "dft", "energy_above_hull_meV_per_atom": 0, "magnetic_order": "none"}, "notes_on_the_results": {"notes": ["Every transition is moved up by 0.43 eV, which makes the least direct gap 1.89 eV, as in HSE06. The band gap in HSE06 is 1.30 eV, and without phonons nothing is absorbed between the two.", "The transition across r²SCAN's least direct gap, at Γ, is forbidden or nearly so: its Kane energy 2|p|²/m is under 0.01 eV. The first transition at that point whose mean Kane energy is 1 eV or more lies 1.26 eV higher.", "Direct absorption that is under 1 per μm, but can still matter in a thick piece, begins at the least direct gap of 1.89 eV.", "The polarisations' onsets lie close together: their spread, from where one reaches 1 per μm to where all do, is 0.07 eV.", "Up to 9 eV, the mean ε₂, smoothed, has peaks of 3.9 at 3.1 eV, 10 at 4.8 eV and 9.9 at 6.2 eV.", "Light of 589 nm lies above the direct gap, so the index there is the real part of a complex one, which we haven't tested and which can change fast with the wavelength. The mean index rises by 0.2646 from 656 to 486 nm, for an Abbe number of 7.3, which doesn't count, since the crystal absorbs at or near those wavelengths.", "Sunlight (AM1.5G) offers 35.8 mA/cm² above the band gap of 1.30 eV, of which a film 500 nm thick on a mirror, with no reflection at its front, absorbs 4.1 by direct transitions. With only the radiative loss of a perfect absorber with that gap, a film's efficiency would be 3.5%. With so indirect a gap a real film also absorbs with a phonon's help, as silicon does, and could be far more efficient.", "The remaining notes are on the crystal's structure and ground state.", "The crystal's relaxation began in space group Pna2_1 with 24 atoms in the primitive cell, and ended within 0.03 Å of the higher symmetry of space group Pnma.", "At its size, the gap in r²SCAN is typically 20 to 40% too narrow, by our tests, and can be under half the real one."]}, "run_times": {"this_property": ["HSE06 single point with band energies (24 atoms, 30 k-points, bands at 5 k-points): 37 s on 32 vCPUs (AMD EPYC).", "r²SCAN single point with independent-particle optics, 2 runs (24 atoms, 72 k-points): 29 s (1 k-point for the optics, 131 empty bands) and 11 min (200 empty bands) on 16 vCPUs (AMD EPYC).", "Together these used 3.3 vCPU-hours."]}}